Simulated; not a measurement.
{"formula": "Rb3AgBe2F8", "space_group": "P-3m1", "property": "effective masses", "method": {"name": "r²SCAN without spin–orbit coupling or phonons, as the bare bands' conductivity masses, averaged over each edge's carriers at 300 K", "program": "The DFT code and BoltzTraP2 26.3.1", "known_error": "We have no test on bands as narrow as its holes', whose masses depend strongly on the functional, and whose real carriers often hop as small polarons, while in our tests the electrons' masses of 12 semiconductors were 8% off HSE06's."}, "notes": ["A carrier's mass is the harmonic mean over directions.", "The distance to the next band is the least at one k-point, among the states within 0.1 eV of the edge.", "A density-of-states mass gives the effective density of states at 300 K, and can lie under the conductivity mass where a band isn't parabolic.", "Values are capped at 50 mₑ. A heavier mass is only rough, and the interpolation's noise can make it far too light.", "The remaining notes are on the crystal's structure and ground state.", "r²SCAN puts Cu's and Ag's filled d levels too high, so such a compound's gap is typically 1 to 2 eV too narrow, and can close."], "values": {"electron_mass_mₑ": 0.75, "electron_masses_by_direction_mₑ": {"in the ab plane": 0.72, "along c": 0.84}, "electron_density_of_states_mass_mₑ": 0.74, "effective_density_of_conduction_states_at_300_K_per_cm3": 1.6e+19, "conduction_bottom_at": "Γ", "distance_to_the_next_conduction_band_eV": 2.82, "hole_mass_mₑ": "over 50", "hole_masses_by_direction_mₑ": {"in the ab plane": 41, "along c": "over 50"}, "hole_density_of_states_mass_mₑ": 42, "effective_density_of_valence_states_at_300_K_per_cm3": 6.8e+21, "valence_top_at": "M", "distance_to_the_next_valence_band_eV": 0.0}, "structure": {"cell": {"a": 5.814, "c": 7.544}, "sites": [["Rb", "1a", 0, 0, 0], ["Rb", "2d", "1/3", "2/3", 0.3324], ["Ag", "1b", 0, 0, 0.5], ["Be", "2d", "1/3", "2/3", 0.7775], ["F", "2d", "1/3", "2/3", 0.9773], ["F", "6i", 0.1886, 0.8114, 0.6996]], "relaxed_in": "r²SCAN", "starting_structure": "a calculated one, made by putting other elements into a structure from the Materials Project or the Crystallography Open Database and relaxing it with the learned potential PET-OMat"}, "ground_state": {"method": "r²SCAN", "program": "dft", "energy_above_hull_meV_per_atom": 11, "magnetic_order": "none"}, "notes_on_the_results": {"notes": ["Holes, whose edge lies at M: 41.3 mₑ in the ab plane and 1800 along c, with a harmonic mean of 61. Their density-of-states mass, with all bands and valleys, is 41.9 mₑ. At the edge's own wavevector, the next band lies 0.10 eV lower. Among the states within 0.1 eV of the edge, that vertical distance falls to zero."]}, "run_times": {"this_property": ["r²SCAN single point with band energies, 3 runs (14 atoms, 48 k-points): from 5 s (bands at 1 k-point) to 9 s (bands at 53 k-points) on 4 vCPUs (AMD EPYC), summing to 20 s.", "r²SCAN single point with band energies, 3 runs (14 atoms, 48 k-points): from 9 s (bands at 86 k-points) to 12 s (bands at 320 k-points) on 16 vCPUs (Intel Xeon), summing to 31 s.", "BoltzTraP2, band interpolation and Boltzmann transport (14 atoms, 3 bands, 137 irreducible k-points): 3 s on 4 vCPUs (AMD EPYC).", "Together these used 9.8 vCPU-minutes."]}}